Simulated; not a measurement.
{"formula": "C17H11Cl2N3Zn", "space_group": "P-1", "property": "refractive index and optical absorption", "method": {"name": "r²SCAN+rVV10 by independent particles, moved to HSE06's gap, without excitons, local fields, phonons or spin–orbit coupling", "program": "dft", "known_error": "In our tests on three crystals of molecules or rare-gas atoms the refractive index was 6 to 9% too high, partly because their relaxed cells are denser than the measured ones."}, "notes": ["Local fields, which are strong in a molecule or a molecular ion, would lower the index most along its bonds, and can halve the birefringence.", "The onsets rest on HSE06's gap, which is too narrow in such crystals, and leave out excitons, which lower a real edge and so take back much of that error, or reverse it. In our two tests, that gap lay 0.3 and 0.4 eV above the measured edge of absorption.", "Coordinates of k are in the reciprocal axes of the conventional cell."], "caution": "The crystal's structure or ground state is in some doubt; see the notes after the results.", "structure": {"cell": {"a": 7.911, "b": 8.242, "c": 12.808, "alpha": 74, "beta": 80.71, "gamma": 67.87}, "sites": [["Zn", "2i", 0.0844, 0.0204, 0.1628], ["C", "2i", 0.0513, 0.6585, 0.7596], ["C", "2i", 0.0738, 0.376, 0.1455], ["C", "2i", 0.1114, 0.5346, 0.1129], ["C", "2i", 0.1165, 0.0586, 0.5881], ["C", "2i", 0.1364, 0.8784, 0.6295], ["C", "2i", 0.1767, 0.5199, 0.7109], ["C", "2i", 0.2105, 0.2862, 0.4479], ["C", "2i", 0.2188, 0.106, 0.4937], ["C", "2i", 0.2421, 0.5509, 0.0281], ["C", "2i", 0.2614, 0.7473, 0.5733], ["C", "2i", 0.282, 0.5636, 0.6197], ["C", "2i", 0.2868, 0.2537, 0.0153], ["C", "2i", 0.3142, 0.327, 0.3555], ["C", "2i", 0.3325, 0.408, 0.9791], ["C", "2i", 0.3397, 0.9651, 0.4419], ["C", "2i", 0.431, 0.1892, 0.3035], ["C", "2i", 0.4441, 0.0136, 0.3452], ["N", "2i", 0.0369, 0.8291, 0.7216], ["N", "2i", 0.1594, 0.239, 0.0956], ["N", "2i", 0.3592, 0.7909, 0.4819], ["H", "2i", 0.022, 0.1599, 0.6294], ["H", "2i", 0.0424, 0.6442, 0.1528], ["H", "2i", 0.1227, 0.3898, 0.4893], ["H", "2i", 0.191, 0.3805, 0.7476], ["H", "2i", 0.271, 0.6751, 0.0015], ["H", "2i", 0.3092, 0.4647, 0.3215], ["H", "2i", 0.3511, 0.14, 0.978], ["H", "2i", 0.3832, 0.4606, 0.582], ["H", "2i", 0.4364, 0.4127, 0.9133], ["H", "2i", 0.4666, 0.0919, 0.694], ["H", "2i", 0.513, 0.2228, 0.23], ["Cl", "2i", 0.1637, 0.011, 0.879], ["Cl", "2i", 0.3232, 0.7737, 0.2052]], "relaxed_in": "r²SCAN+rVV10", "starting_structure": "a measured one from the Crystallography Open Database"}, "values": {"refractive_index_at_long_wavelengths": 1.99, "electronic_permittivity": 3.96, "refractive_index_at_589_nm": 2.18, "refractive_index_at_589_nm_by_polarisation": {"at 36° from a": 1.62, "at 43° from b": 2.11, "at 52° from b": 2.67}, "birefringence_at_long_wavelengths": 0.757, "birefringence_at_589_nm": 1.049, "abbe_number": null, "onset_of_direct_absorption_at_1_per_μm_eV": 2.36, "onset_above_band_gap_eV": 0.07, "onset_of_direct_absorption_at_10_per_μm_eV": 3.04, "direct_absorption_at_589_nm_per_μm": 0, "efficiency_of_an_ideal_solar_cell_0.5_μm_thick_by_direct_absorption_percent": 14.3}, "ground_state": {"method": "r²SCAN+rVV10", "program": "dft", "energy_above_hull_meV_per_atom": 208, "magnetic_order": "none"}, "notes_on_the_results": {"notes": ["Every transition is moved up by 0.57 eV, which makes the least direct gap 2.30 eV, as in HSE06. That is also its band gap, to within 0.02 eV.", "The transition across r²SCAN+rVV10's least direct gap, at the zone-boundary point k = (0.5, 0.5, 0.5), is forbidden or nearly so: its Kane energy 2|p|²/m is under 0.01 eV. The first transition at that point whose mean Kane energy is 1 eV or more lies 1.21 eV higher.", "Some polarisation reaches 1 per μm at 2.33 eV, and at 3.28 eV all of them do, a spread of 0.95 eV. The first polarisation lies at 20° from b and the last at 36° from a, 87° apart.", "Up to 9 eV, the mean ε₂, smoothed by 0.1 eV, has 5 peaks, of which the lowest in energy and the most prominent are 4.3 at 3.5 eV, 3.3 at 4.7 eV, 2.1 at 5.4 eV and 1.8 at 6.5 eV.", "The mean index rises by 0.1963 from 656 to 486 nm, for an Abbe number of 6.0, which doesn't count, since the crystal absorbs at or near those wavelengths.", "Sunlight (AM1.5G) offers 9.1 mA/cm² above the band gap of 2.29 eV, of which a film 500 nm thick on a mirror, with no reflection at its front, absorbs 7.8. With only the radiative loss of a perfect absorber with that gap, a film's efficiency would be 14.3%.", "The remaining notes are on the crystal's structure and ground state.", "In our tests on crystals of molecules, so narrow a gap in r²SCAN+rVV10 was typically 25 to 40% narrower than HSE06's, which may itself be too narrow."]}, "run_times": {"this_property": ["HSE06 single point with band energies (68 atoms, 12 k-points, bands at 7 k-points): 48 s on 32 vCPUs (Intel Xeon).", "r²SCAN+rVV10 single point with independent-particle optics (68 atoms, 24 k-points, 12-point k-mesh for the optics, 293 bands, k·p interpolation between the k-points): 1.8 min on 16 vCPUs (Intel Xeon).", "r²SCAN+rVV10 single point with independent-particle optics (68 atoms, 24 k-points, 1 k-point for the optics, 90 empty bands): 54 s on 16 vCPUs (Intel Xeon).", "Together these used 68 vCPU-minutes."]}}